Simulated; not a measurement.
{"formula": "BaCaMgP2", "space_group": "Cmc2_1", "property": "infrared spectrum", "method": {"name": "r²SCAN+rVV10, from the harmonic vibrations at Γ and the Born charges, with the response to a field in r²SCAN", "program": "dft", "known_error": "In our tests of r²SCAN on 200 measured infrared and Raman lines of 41 crystals, half of the frequencies were within 1.6% and nine in ten within 7%, soft ones worst, but no intensity was compared with a measurement."}, "notes": ["By symmetry, the optical modes are 5A2, seen in Raman spectra alone; and 9A1 + 4B1 + 9B2, seen in both Raman and infrared spectra.", "Only a few kinds of bond are examined in naming a mode's motion, so it may also stretch others.", "The lines are at their harmonic, transverse frequencies. Stability away from Γ wasn't calculated. Intensities are areas, averaged over directions and for a mole of the formula as it's written. A relative one has the largest as 100, and is null where symmetry forbids the line. Brackets give the direction of the field that is absorbed. Only the main shares of the kinetic energy are given."], "caution": "The crystal's structure or ground state is in some doubt; see the notes after the results.", "structure": {"cell": {"a": 4.34, "b": 17.305, "c": 6.976}, "sites": [["Ba", "4a", 0, 0.1988, 0], ["Ca", "4a", 0, 0.0271, 0.2953], ["Mg", "4a", 0, 0.4078, 0.131], ["P", "4a", 0, 0.1617, 0.5381], ["P", "4a", 0, 0.4469, 0.5028]], "relaxed_in": "r²SCAN+rVV10", "starting_structure": "a calculated one from the Open Quantum Materials Database"}, "values": {"infrared_active_lines": 22, "strongest_line_cm-1": 228, "its_intensity_km_per_mol": 571, "total_intensity_km_per_mol": 2782, "highest_polar_longitudinal_frequency_cm-1": 377, "lines": [{"frequency_cm-1": 68, "symmetry": "A2", "relative_intensity": null, "raman_active": true, "kinetic_energy": "Ba 98%"}, {"frequency_cm-1": 74, "symmetry": "A1 (∥ c)", "relative_intensity": 7, "raman_active": true, "kinetic_energy": "Ba 59%, P 18%"}, {"frequency_cm-1": 85, "symmetry": "B1 (∥ a)", "relative_intensity": 6, "raman_active": true, "kinetic_energy": "Ba 46%, Ca 28%, P 18%"}, {"frequency_cm-1": 87, "symmetry": "B2 (∥ b)", "relative_intensity": 0, "raman_active": true, "kinetic_energy": "Ba 96%"}, {"frequency_cm-1": 93, "symmetry": "A1 (∥ c)", "relative_intensity": 2, "raman_active": true, "kinetic_energy": "Ba 77%"}, {"frequency_cm-1": 136, "symmetry": "A1 (∥ c)", "relative_intensity": 3, "raman_active": true, "kinetic_energy": "Ca 64%, P 31%"}, {"frequency_cm-1": 140, "symmetry": "B2 (∥ b)", "relative_intensity": 35, "raman_active": true, "kinetic_energy": "P 64%, Mg 19%, Ba 15%"}, {"frequency_cm-1": 141, "symmetry": "B2 (∥ b)", "relative_intensity": 14, "raman_active": true, "kinetic_energy": "P 37%, Ba 33%, Ca 22%"}, {"frequency_cm-1": 163, "symmetry": "A2", "relative_intensity": null, "raman_active": true, "kinetic_energy": "Ca 49%, P 30%, Mg 21%"}, {"frequency_cm-1": 169, "symmetry": "A2", "relative_intensity": null, "raman_active": true, "kinetic_energy": "Ca 48%, P 35%, Mg 16%"}, {"frequency_cm-1": 171, "symmetry": "A1 (∥ c)", "relative_intensity": 28, "raman_active": true, "kinetic_energy": "P 58%, Ca 25%"}, {"frequency_cm-1": 191, "symmetry": "B2 (∥ b)", "relative_intensity": 7, "raman_active": true, "kinetic_energy": "Ca 53%, Mg 38%"}, {"frequency_cm-1": 192, "symmetry": "B1 (∥ a)", "relative_intensity": 8, "raman_active": true, "kinetic_energy": "P 59%, Ca 20%, Mg 20%"}, {"frequency_cm-1": 201, "symmetry": "A1 (∥ c)", "relative_intensity": 14, "raman_active": true, "kinetic_energy": "Ca 35%, P 31%, Mg 31%"}, {"frequency_cm-1": 203, "symmetry": "A2", "relative_intensity": null, "raman_active": true, "kinetic_energy": "P 97%"}, {"frequency_cm-1": 208, "symmetry": "A1 (∥ c)", "relative_intensity": 1, "raman_active": true, "kinetic_energy": "P 55%, Mg 28%, Ca 17%"}, {"frequency_cm-1": 228, "symmetry": "B1 (∥ a)", "relative_intensity": 100, "raman_active": true, "kinetic_energy": "P 64%, Ca 35%"}, {"frequency_cm-1": 233, "symmetry": "B2 (∥ b)", "relative_intensity": 33, "raman_active": true, "kinetic_energy": "P 64%, Ca 25%"}, {"frequency_cm-1": 239, "symmetry": "A1 (∥ c)", "relative_intensity": 80, "raman_active": true, "kinetic_energy": "P 64%, Mg 27%"}, {"frequency_cm-1": 245, "symmetry": "B2 (∥ b)", "relative_intensity": 9, "raman_active": true, "kinetic_energy": "P 57%, Ca 39%"}, {"frequency_cm-1": 261, "symmetry": "A1 (∥ c)", "relative_intensity": 11, "raman_active": true, "kinetic_energy": "P 76%, Mg 23%", "motion": "stretches Mg–P"}, {"frequency_cm-1": 268, "symmetry": "B2 (∥ b)", "relative_intensity": 5, "raman_active": true, "kinetic_energy": "P 84%"}, {"frequency_cm-1": 280, "symmetry": "B2 (∥ b)", "relative_intensity": 3, "raman_active": true, "kinetic_energy": "P 35%, Mg 35%, Ca 30%", "motion": "stretches Mg–P"}, {"frequency_cm-1": 308, "symmetry": "B2 (∥ b)", "relative_intensity": 56, "raman_active": true, "kinetic_energy": "Mg 60%, P 28%", "motion": "stretches Mg–P"}, {"frequency_cm-1": 318, "symmetry": "A1 (∥ c)", "relative_intensity": 3, "raman_active": true, "kinetic_energy": "Mg 54%, P 36%", "motion": "stretches Mg–P"}, {"frequency_cm-1": 337, "symmetry": "A2", "relative_intensity": null, "raman_active": true, "kinetic_energy": "Mg 63%, P 37%", "motion": "stretches Mg–P"}, {"frequency_cm-1": 337, "symmetry": "B1 (∥ a)", "relative_intensity": 62, "raman_active": true, "kinetic_energy": "Mg 63%, P 35%", "motion": "stretches Mg–P"}]}, "ground_state": {"method": "r²SCAN+rVV10", "program": "dft", "energy_above_hull_meV_per_atom": 0, "magnetic_order": "none"}, "notes_on_the_results": {"notes": ["The Born charges, as means over directions and each element's atoms, are 2.68 for Ba, 2.11 for Ca, 1.65 for Mg and −3.22 for P. A line's dipole needn't follow from the mean Born charges, since their principal values run from 2.22 to 3.36 for Ba.", "The remaining notes are on the crystal's structure and ground state.", "At its size, the gap in r²SCAN+rVV10 is typically 20 to 40% too narrow, by our tests, and can be under half the real one."]}, "run_times": {"this_property": ["r²SCAN+rVV10 finite-difference Γ-point phonons with their ground state (10 atoms, 120 k-points): 88 s on 16 vCPUs (Intel Xeon).", "r²SCAN DFPT permittivity and Born charges with their ground state (10 atoms, 120 k-points, further k-points of its own for the field's response): 31 s on 16 vCPUs (AMD EPYC).", "Together these used 32 vCPU-minutes."]}}